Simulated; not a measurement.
{"formula": "Ta9VO25", "space_group": "I-4", "property": "vacancy", "of": {"defect": "O vacancy", "site": ["O", "8g", 0.0563, 0.4275, 0.4885], "charge": 0}, "method": {"name": "r²SCAN supercell, relaxed in a fixed cell", "program": "dft", "known_error": "In 25 pure metals the vacancy's energy was 0.3 eV from the measured one on average and up to 1.1 eV off, and O's in twelve oxides 0.8 eV and up to 1.9; no alloy or metallic compound was checked, and of magnetic compounds only two oxides, whose O vacancies were 0.3 and 0.9 eV too high."}, "notes": ["It is in a supercell of 105 atoms that repeats every 11.5 Å.", "In the compound the chemical potential of O is at most its element's, and wherever it is lower, the vacancy costs less by as much.", "Only the neutral defect was calculated, though in a crystal with a gap a charged one may cost less.", "An element's sites are numbered in the order in which the structure lists them.", "The values leave out spin–orbit coupling.", "The remaining notes are on the crystal's structure and ground state.", "In our tests on thirteen oxides of pentavalent V, the gap in r²SCAN was from 13% narrower than the measured one to 30% wider, and more often wider."], "structure": {"cell": {"a": 15.734, "c": 3.828}, "sites": [["Ta", "2a", 0, 0, 0], ["Ta", "8g", 0.1033, 0.2201, 0.9984], ["Ta", "8g", 0.1184, 0.6764, 0.997], ["V", "2c", 0, 0.5, 0.25], ["O", "2b", 0, 0, 0.5], ["O", "8g", 0.0114, 0.7211, 0.9954], ["O", "8g", 0.052, 0.1157, 0], ["O", "8g", 0.0563, 0.4275, 0.4885], ["O", "8g", 0.1128, 0.2524, 0.4975], ["O", "8g", 0.1475, 0.6585, 0.5024], ["O", "8g", 0.1767, 0.7833, 0.0066]], "relaxed_in": "r²SCAN", "starting_structure": "a calculated one from the Materials Project"}, "values": {"formation_energy_with_its_atom_put_in_its_element_eV": 5.05, "the_same_with_no_atom_moved_eV": 5.73, "element_as": "O₂ molecules", "change_of_net_moment_muB": 2.0}, "ground_state": {"method": "r²SCAN", "program": "dft", "energy_above_hull_meV_per_atom": 0, "magnetic_order": "none"}, "notes_on_the_results": {"notes": ["Of the sites that DFT relaxed, the cheapest is O4.", "Relaxing moves the nearest atoms: 1 V by 0.13 Å outwards; 1 Ta by 0.21 Å outwards.", "The crystal's gap in r²SCAN is 3.03 eV, and the vacancy leaves 1.0 electrons in it, about 2.0 eV above the valence band, and 1.0 electrons in it, about 2.6 eV above the valence band.", "A learned potential (PET-OMat) gave DFT its first guesses, and found no other low minimum by pushing the atoms around this vacancy. Also relaxed: O7, 0.18 eV higher (its largest move is Ta's 0.44 Å and its highest filled level lies about 2.6 eV above the valence band); O2 from its first guess, 0.36 eV higher (its largest move is O's 1.08 Å and its highest filled level lies about 2.6 eV above the valence band); O1, 0.45 eV higher (its largest move is O's 0.23 Å and its highest filled level lies about 3.3 eV above the valence band); O2 from the undistorted crystal, 1.71 eV higher. Further sites were relaxed only with that potential, which puts O3, O6 and O5 higher, though it can misrank them."]}, "run_times": {"this_property": ["The learned potential PET-OMat, relaxations of a supercell with a vacancy (104 atoms, 7 defect positions): 2.0 min on 16 vCPUs (Intel Xeon).", "r²SCAN relaxation in a fixed cell, 15 runs (4 k-points): from 34 s (104 atoms, 6 steps) to 3.5 min (104 atoms, spin-polarised, 10 steps) on 16 vCPUs (AMD EPYC), summing to 26 min.", "r²SCAN single point, 24 runs: from 15 s (35 atoms, 81 k-points) to 4.4 min (104 atoms, 3×3×3 k-mesh, spin-polarised) on 16 vCPUs (AMD EPYC), summing to 27 min.", "Together these used 15 vCPU-hours.", "Its runs, timed or not, include those on the perfect crystal, but not any shared ones behind its element's energy."]}}